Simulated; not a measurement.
{"formula": "LiScW2O8", "space_group": "C2/c", "property": "electric field gradients and quadrupole couplings", "method": {"name": "r²SCAN", "program": "dft", "known_error": "In our tests on 74 crystals, 83 quadrupole couplings of various elements lay typically 10% from the measured ones, and within 25% four times in five, though small ones can be far off."}, "notes": ["The gradients are for atoms at rest. Vzz is the tensor's principal value of largest size. A coupling is the size of eQVzz/h, for the isotope's tabulated quadrupole moment Q (Stone, IAEA, INDC(NDS)-0833, 2021). A site's number counts its element's sites in the structure's order.", "Spin–orbit coupling is left out, which can move the gradients at and beside W. In our tests it moved some heavy elements' by next to nothing, and Bi's in Bi₂Se₃ by over half.", "We haven't compared a gradient at W with measurement, so the known error doesn't cover it.", "The remaining notes are on the crystal's structure and ground state.", "In a wide-gap oxide of Ti, V, Nb, Ta, Mo or W, the gap in r²SCAN is typically 0 to 15% below the measured edge of absorption, by our tests."], "caution": "Some of these results are doubtful; see the notes after them.", "structure": {"cell": {"a": 9.531, "b": 11.596, "c": 4.923, "beta": 90.86}, "sites": [["Li", "4e", 0, 0.1492, 0.25], ["Sc", "4e", 0, 0.6633, 0.25], ["W", "8f", 0.2422, 0.0907, 0.7461], ["O", "8f", 0.1274, 0.3191, 0.0964], ["O", "8f", 0.1205, 0.1908, 0.6027], ["O", "8f", 0.1431, 0.4438, 0.5653], ["O", "8f", 0.1433, 0.0488, 0.0551]], "relaxed_in": "r²SCAN", "starting_structure": "a calculated one from the Materials Project"}, "values": {"sites": {"Li": {"Vzz_1e21_V_per_m2": -0.051, "asymmetry": 0.91, "isotope": "7Li", "quadrupole_coupling_size_MHz": 0.05, "highest_NQR_line_MHz": 0.028}, "Sc": {"Vzz_1e21_V_per_m2": 1.96, "asymmetry": 0.52, "Vzz_axis": "along b", "isotope": "45Sc", "quadrupole_coupling_size_MHz": 10.5, "highest_NQR_line_MHz": 2.18}, "W": {"Vzz_1e21_V_per_m2": 21.7, "asymmetry": 0.54}, "O1": {"Vzz_1e21_V_per_m2": -1.23, "asymmetry": 0.76, "isotope": "17O", "quadrupole_coupling_size_MHz": 0.758, "highest_NQR_line_MHz": 0.209}, "O2": {"Vzz_1e21_V_per_m2": 1.23, "asymmetry": 0.61, "isotope": "17O", "quadrupole_coupling_size_MHz": 0.764, "highest_NQR_line_MHz": 0.216}, "O3": {"Vzz_1e21_V_per_m2": -3.37, "asymmetry": 0.72, "isotope": "17O", "quadrupole_coupling_size_MHz": 2.09, "highest_NQR_line_MHz": 0.578}, "O4": {"Vzz_1e21_V_per_m2": -2.68, "asymmetry": 0.78, "isotope": "17O", "quadrupole_coupling_size_MHz": 1.66, "highest_NQR_line_MHz": 0.455}}}, "ground_state": {"method": "r²SCAN", "program": "dft", "energy_above_hull_meV_per_atom": 0, "magnetic_order": "none"}, "notes_on_the_results": {"notes": ["Where the asymmetry is near 1, Vzz's sign and axis say little."]}, "run_times": {"this_property": ["r²SCAN single point with electric field gradients (24 atoms, 144 k-points): 8 s on 16 vCPUs (AMD EPYC)."]}}